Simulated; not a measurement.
{"formula": "Sc4Ni5Al", "space_group": "P4/mmm", "property": "Bader charges", "method": {"name": "r²SCAN, with Bader's analysis of the density", "program": "our DFT code", "known_error": "In our tests on over 100 crystals, our DFT code's and VASP's mean charges of an element differed by 0.01 e in the median, and by about 0.3 e at most, in perchlorates, where our DFT code's match a calculation with all the electrons."}, "notes": ["A Bader charge is not an oxidation state: in a salt it's usually smaller, and in an alloy it also counts how the atoms share the space.", "Our own script averages the atoms' charges, and gives any maximum of the density on a bond between two like atoms of a non-metal or metalloid to those atoms.", "Electrons between the atoms, as in an electride, count as an atom's unless the density has a maximum there."], "structure": {"cell": {"a": 3.097, "c": 15.469}, "sites": [["Sc", "2g", 0, 0, 0.1036], ["Sc", "2g", 0, 0, 0.3095], ["Ni", "1c", 0.5, 0.5, 0], ["Ni", "2h", 0.5, 0.5, 0.2091], ["Ni", "2h", 0.5, 0.5, 0.4161], ["Al", "1b", 0, 0, 0.5]], "relaxed_in": "r²SCAN", "starting_structure": "a calculated one from the Alexandria database"}, "values": {"mean_charges_e": {"Sc": 1.48, "Ni": -1.48, "Al": 1.46}, "mean_basin_volumes_Å3": {"Sc": 10.7, "Ni": 19.5, "Al": 8.2}}, "ground_state": {"method": "r²SCAN", "program": "our DFT code", "energy_above_hull_meV_per_atom": 59, "magnetic_order": "none"}, "run_times": {"this_property": ["Our DFT code, r²SCAN single point with Bader charges (10 atoms, 576 k-points): 29 s on 4 vCPUs (AMD EPYC)."]}}